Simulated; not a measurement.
{"formula": "C16H18RuS2", "space_group": "P-1", "property": "electric field gradients and quadrupole couplings", "method": {"name": "r²SCAN+rVV10", "program": "dft", "known_error": "In our tests on 74 crystals, 83 quadrupole couplings of various elements lay typically 10% from the measured ones, and within 25% four times in five, though small ones can be far off."}, "notes": ["The gradients are for atoms at rest. Vzz is the tensor's principal value of largest size. A coupling is the size of eQVzz/h, for the isotope's tabulated quadrupole moment Q (Stone, IAEA, INDC(NDS)-0833, 2021). A site's number counts its element's sites in the structure's order.", "Our tests had no ²H. Where water or a CH₃, NH₃ or NH₄ group turns, a measured coupling is an average, and can be far smaller.", "The remaining notes are on the crystal's structure and ground state.", "In a crystal of molecules, the gap in r²SCAN+rVV10 was typically 35 to 45% narrower than by G₀W₀ in our tests."], "caution": "Some of these results are doubtful; see the notes after them.", "structure": {"cell": {"a": 8.05, "b": 9.519, "c": 10.113, "alpha": 65.75, "beta": 83.82, "gamma": 76.96}, "sites": [["Ru", "2i", 0.086, 0.3922, 0.3889], ["C", "2i", 0.0188, 0.6815, 0.7608], ["C", "2i", 0.0416, 0.5137, 0.8233], ["C", "2i", 0.0564, 0.8353, 0.2958], ["C", "2i", 0.0766, 0.9639, 0.1665], ["C", "2i", 0.1022, 0.5548, 0.1579], ["C", "2i", 0.1438, 0.2249, 0.2837], ["C", "2i", 0.2014, 0.7184, 0.3545], ["C", "2i", 0.2144, 0.4115, 0.8638], ["C", "2i", 0.2369, 0.9798, 0.1035], ["C", "2i", 0.2659, 0.4578, 0.2028], ["C", "2i", 0.2911, 0.2923, 0.2629], ["C", "2i", 0.3628, 0.737, 0.2934], ["C", "2i", 0.3814, 0.869, 0.1687], ["C", "2i", 0.4275, 0.7871, 0.8392], ["C", "2i", 0.4444, 0.7804, 0.5905], ["C", "2i", 0.4664, 0.1901, 0.3006], ["H", "2i", 0.0347, 0.9476, 0.8838], ["H", "2i", 0.0864, 0.6815, 0.117], ["H", "2i", 0.1281, 0.7363, 0.7408], ["H", "2i", 0.157, 0.0985, 0.3391], ["H", "2i", 0.2258, 0.3574, 0.9817], ["H", "2i", 0.234, 0.3188, 0.8231], ["H", "2i", 0.2483, 0.0806, 0.0035], ["H", "2i", 0.3147, 0.4789, 0.8181], ["H", "2i", 0.3054, 0.8699, 0.8146], ["H", "2i", 0.3197, 0.8593, 0.5642], ["H", "2i", 0.3721, 0.5141, 0.1938], ["H", "2i", 0.4036, 0.6672, 0.8916], ["H", "2i", 0.4244, 0.6596, 0.6322], ["H", "2i", 0.4502, 0.0678, 0.3494], ["H", "2i", 0.4737, 0.6478, 0.3445], ["H", "2i", 0.4805, 0.1996, 0.5097], ["H", "2i", 0.5075, 0.8847, 0.1234], ["H", "2i", 0.4919, 0.8083, 0.9168], ["S", "2i", 0.144, 0.1803, 0.6203], ["S", "2i", 0.1773, 0.5397, 0.5015]], "relaxed_in": "r²SCAN+rVV10", "starting_structure": "a measured one from the Crystallography Open Database"}, "values": {"sites": {"Ru": {"Vzz_1e21_V_per_m2": -4.2, "asymmetry": 0.97, "isotope": "101Ru", "quadrupole_coupling_size_MHz": 46.8, "highest_NQR_line_MHz": 12.4}, "C1": {"Vzz_1e21_V_per_m2": 2.5, "asymmetry": 0.14}, "C2": {"Vzz_1e21_V_per_m2": 3.34, "asymmetry": 0.05}, "C3": {"Vzz_1e21_V_per_m2": -2.23, "asymmetry": 0.92}, "C4": {"Vzz_1e21_V_per_m2": 2.13, "asymmetry": 0.25}, "C5": {"Vzz_1e21_V_per_m2": 2.34, "asymmetry": 0.13}, "C6": {"Vzz_1e21_V_per_m2": 3.15, "asymmetry": 0.15}, "C7": {"Vzz_1e21_V_per_m2": -2.02, "asymmetry": 0.18}, "C8": {"Vzz_1e21_V_per_m2": 0.99, "asymmetry": 0.19}, "C9": {"Vzz_1e21_V_per_m2": 2.76, "asymmetry": 0.19}, "C10": {"Vzz_1e21_V_per_m2": 2.93, "asymmetry": 0.13}, "C11": {"Vzz_1e21_V_per_m2": 2.89, "asymmetry": 0.08}, "C12": {"Vzz_1e21_V_per_m2": 2.7, "asymmetry": 0.17}, "C13": {"Vzz_1e21_V_per_m2": 2.29, "asymmetry": 0.21}, "C14": {"Vzz_1e21_V_per_m2": 0.73, "asymmetry": 0.46}, "C15": {"Vzz_1e21_V_per_m2": 0.67, "asymmetry": 0.54}, "C16": {"Vzz_1e21_V_per_m2": -0.9, "asymmetry": 0.9}, "H1": {"Vzz_1e21_V_per_m2": 2.9, "asymmetry": 0.08, "isotope": "2H", "quadrupole_coupling_size_MHz": 0.2, "highest_NQR_line_MHz": 0.154}, "H2": {"Vzz_1e21_V_per_m2": 2.84, "asymmetry": 0.07, "isotope": "2H", "quadrupole_coupling_size_MHz": 0.197, "highest_NQR_line_MHz": 0.151}, "H3": {"Vzz_1e21_V_per_m2": 2.88, "asymmetry": 0.07, "isotope": "2H", "quadrupole_coupling_size_MHz": 0.199, "highest_NQR_line_MHz": 0.153}, "H4": {"Vzz_1e21_V_per_m2": 2.83, "asymmetry": 0.06, "isotope": "2H", "quadrupole_coupling_size_MHz": 0.195, "highest_NQR_line_MHz": 0.15}, "H5": {"Vzz_1e21_V_per_m2": 2.78, "asymmetry": 0.03, "isotope": "2H", "quadrupole_coupling_size_MHz": 0.192, "highest_NQR_line_MHz": 0.145}, "H6": {"Vzz_1e21_V_per_m2": 2.71, "asymmetry": 0.03, "isotope": "2H", "quadrupole_coupling_size_MHz": 0.187, "highest_NQR_line_MHz": 0.142}, "H7": {"Vzz_1e21_V_per_m2": 2.92, "asymmetry": 0.07, "isotope": "2H", "quadrupole_coupling_size_MHz": 0.202, "highest_NQR_line_MHz": 0.155}, "H8": {"Vzz_1e21_V_per_m2": 2.86, "asymmetry": 0.04, "isotope": "2H", "quadrupole_coupling_size_MHz": 0.197, "highest_NQR_line_MHz": 0.15}, "H9": {"Vzz_1e21_V_per_m2": 2.78, "asymmetry": 0.02, "isotope": "2H", "quadrupole_coupling_size_MHz": 0.192, "highest_NQR_line_MHz": 0.145}, "H10": {"Vzz_1e21_V_per_m2": 2.76, "asymmetry": 0.01, "isotope": "2H", "quadrupole_coupling_size_MHz": 0.191, "highest_NQR_line_MHz": 0.144}, "H11": {"Vzz_1e21_V_per_m2": 2.85, "asymmetry": 0.05, "isotope": "2H", "quadrupole_coupling_size_MHz": 0.197, "highest_NQR_line_MHz": 0.15}, "H12": {"Vzz_1e21_V_per_m2": 2.78, "asymmetry": 0.03, "isotope": "2H", "quadrupole_coupling_size_MHz": 0.192, "highest_NQR_line_MHz": 0.146}, "H13": {"Vzz_1e21_V_per_m2": 2.8, "asymmetry": 0.03, "isotope": "2H", "quadrupole_coupling_size_MHz": 0.193, "highest_NQR_line_MHz": 0.146}, "H14": {"Vzz_1e21_V_per_m2": 2.68, "asymmetry": 0.03, "isotope": "2H", "quadrupole_coupling_size_MHz": 0.185, "highest_NQR_line_MHz": 0.14}, "H15": {"Vzz_1e21_V_per_m2": 2.79, "asymmetry": 0.06, "isotope": "2H", "quadrupole_coupling_size_MHz": 0.193, "highest_NQR_line_MHz": 0.147}, "H16": {"Vzz_1e21_V_per_m2": 2.79, "asymmetry": 0.02, "isotope": "2H", "quadrupole_coupling_size_MHz": 0.193, "highest_NQR_line_MHz": 0.146}, "H17": {"Vzz_1e21_V_per_m2": 2.95, "asymmetry": 0.07, "isotope": "2H", "quadrupole_coupling_size_MHz": 0.204, "highest_NQR_line_MHz": 0.157}, "H18": {"Vzz_1e21_V_per_m2": 2.82, "asymmetry": 0.02, "isotope": "2H", "quadrupole_coupling_size_MHz": 0.195, "highest_NQR_line_MHz": 0.147}, "S1": {"Vzz_1e21_V_per_m2": 17.8, "asymmetry": 0.73, "Vzz_axis": "at 14° to its shortest bond (to C)", "isotope": "33S", "quadrupole_coupling_size_MHz": 29.9, "highest_NQR_line_MHz": 16.2}, "S2": {"Vzz_1e21_V_per_m2": 14.8, "asymmetry": 0.68, "Vzz_axis": "at 13° to its shortest bond (to C)", "isotope": "33S", "quadrupole_coupling_size_MHz": 24.8, "highest_NQR_line_MHz": 13.3}}}, "ground_state": {"method": "r²SCAN+rVV10", "program": "dft", "energy_above_hull_meV_per_atom": 157, "magnetic_order": "none"}, "notes_on_the_results": {"notes": ["By Löwdin's projections, S1's p orbital along the axis of Vzz holds 1.08 electrons, and the two across it 1.66 each on average; S2's p orbital along the axis of Vzz holds 1.09 electrons, and the two across it 1.57 each on average. These counts move charge from anions to cations, so they compare only between sites with like neighbours, and to about 0.03 electron. In our tests such counts followed large changes of a gradient, but not always those of about 10%.", "Where the asymmetry is near 1, Vzz's sign and axis say little.", "The remaining notes are on the crystal's structure and ground state.", "Its volume ends 6% smaller than in the measured structure from which it began. The calculation leaves out thermal and zero-point expansion."]}, "run_times": {"this_property": ["r²SCAN+rVV10 single point with electric field gradients (74 atoms, 60 k-points): 40 s on 16 vCPUs (Intel Xeon).", "r²SCAN+rVV10 single point (74 atoms, 60 k-points): 35 s on 16 vCPUs (AMD EPYC).", "Together these used 20 vCPU-minutes."]}}